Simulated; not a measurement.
{"formula": "MoB", "space_group": "I4_1/amd", "property": "core-level binding energy in X-ray photoemission", "of": {"line": "Mo 3d5/2"}, "method": {"name": "HSE06 without the valence electrons' spin–orbit coupling, with a core electron lifted to the Fermi level on one atom in a supercell of 72 atoms, and the valence electrons relaxed (ΔSCF)", "program": "dft", "known_error": "In our tests without moments, this calculation in HSE06 put 15 measured lines of elements past Ti too low by 0.4 to 2.8 eV, so only differences between one element's crystals should be set against measurements."}, "notes": ["The energies are the calculation's own, with no measured line to set their scale. In the supercell, the DFT code's search for a lower state of the electrons was off. Satellites, vibrations and surfaces are left out."], "values": {"binding_energy_from_the_fermi_level_eV": 227.23, "counted_from": "the Fermi level"}, "structure": {"origin_choice": 2, "cell": {"a": 3.115, "c": 16.963}, "sites": [["Mo", "8e", 0, 0.25, 0.0718], ["B", "8e", 0, 0.25, 0.2196]], "relaxed_in": "r²SCAN", "starting_structure": "a measured one from the Crystallography Open Database"}, "ground_state": {"method": "r²SCAN", "program": "dft", "energy_above_hull_meV_per_atom": 0, "magnetic_order": "none"}, "notes_on_the_results": {"notes": ["The same calculation in plain r²SCAN gives 228.70 eV. Part of that difference is the core's own, and alike in all of the element's crystals."]}, "run_times": {"this_property": ["HSE06 single point (8 atoms, 288 k-points): 30 min on 16 vCPUs (AMD EPYC).", "HSE06 ΔSCF core-level binding energy from a ground state and a spin-polarised core-hole run (72 atoms, 32 k-points): 21 min on 32 vCPUs (AMD EPYC).", "r²SCAN single point (8 atoms, 288 k-points): 4 s on 4 vCPUs (AMD EPYC).", "r²SCAN ΔSCF core-level binding energy from a ground state and a spin-polarised core-hole run (72 atoms, 32 k-points): 2.0 min on 16 vCPUs (AMD EPYC).", "Together these used 20 vCPU-hours."]}}